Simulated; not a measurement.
{"formula": "ErGa6", "space_group": "P4/nbm", "property": "plasma frequency and Fermi velocity", "method": {"name": "r²SCAN", "program": "Our DFT code and BoltzTraP2 26.3.1", "known_error": "In our tests on 28 metals, its plasma frequencies missed the measured ones by 13% in the median and were mostly too high, most of all in the magnets Fe and FeSn, at 1.7 and 2.6 times the measured."}, "notes": ["BoltzTraP2 interpolated the bands from 210 irreducible k-points. The sums over the Fermi surface are at 300 K, without spin–orbit coupling. The plasma frequency is Drude's, unscreened. All electrons are taken to have one mean free path λ, which isn't calculated. Correlations that make electrons heavier are left out.", "The remaining notes are on the crystal's structure and ground state.", "Er is calculated as trivalent, with its 4f electrons held in the core, so their moment and levels are left out. Its PAW file is pslibrary's, regenerated with an added f projector that was set by agreement with VASP."], "structure": {"origin_choice": 2, "cell": {"a": 5.9, "c": 7.463}, "sites": [["Er", "2c", 0.75, 0.25, 0], ["Ga", "4g", 0.25, 0.25, 0.1619], ["Ga", "8m", 0.071, 0.929, 0.3517]], "relaxed_in": "r²SCAN", "starting_structure": "a calculated one from the Materials Project"}, "values": {"plasma_frequency_eV": 4.65, "rms_fermi_velocity_1e5_m_per_s": 9.96, "resistivity_times_mean_free_path_1e-16_ohm_m2": 24.7, "lowest_plasma_frequency_eV": 3.45, "highest_plasma_frequency_eV": 5.14, "resistivity_times_mean_free_path_along_best_axis_1e-16_ohm_m2": 21.1, "resistivity_times_mean_free_path_along_worst_axis_1e-16_ohm_m2": 37.7}, "ground_state": {"method": "r²SCAN", "program": "our DFT code", "energy_above_hull_meV_per_atom": 0, "magnetic_order_without_4f_moments": "none"}, "notes_on_the_results": {"notes": ["The plasma frequency is 5.14 eV in the ab plane and 3.45 along c, with a root mean square of 4.65. On their own k-mesh, these sums have 0.15 states per eV and atom at the Fermi level.", "The resistivity times λ is 21.1 × 10⁻¹⁶ Ω m² in the ab plane and 37.7 along c, with a harmonic mean of 24.7."]}, "run_times": {"this_property": ["Our DFT code, r²SCAN single point with band energies, 5 runs (14 atoms, 192 k-points): from 9 s (bands at 42 k-points) to 22 s (bands at 320 k-points) on 16 vCPUs (AMD EPYC), summing to 83 s.", "BoltzTraP2, band interpolation and Boltzmann transport, 3 runs (14 atoms, 8 bands): from 11 s (42 irreducible k-points) to 17 s (90 irreducible k-points) on 4 vCPUs (AMD EPYC), summing to 43 s.", "Together these used 25 vCPU-minutes."]}}